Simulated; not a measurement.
{"formula": "BaMgF4", "space_group": "Cmc2_1", "property": "the elastic constants, and the bulk, shear and Young's moduli", "method": {"name": "small strains, starting from the crystal as relaxed in AM05", "program": "VASP 6.6.1", "run_in": "AM05", "as_run": ["VASP strained the relaxed crystal, in AM05."], "by_quantity": ["bulk modulus: AM05, Hill's mean"], "in_general": "The cell is strained slightly along each independent direction, its atoms are relaxed, and the elastic constants are read from the stresses, in the ground state's own method and magnetic order. The moduli are Hill's means for a dense polycrystal at 0 K. They say how a perfect crystal gives at first, and nothing of when it yields or breaks. Our DFT code, VASP or ABINIT gives the forces and stresses, and our own scripts fit the constants to them. Outside our DFT code they also relax the atoms, and they correct VASP's stress for its cutoff."}, "notes": ["VASP strained the relaxed crystal, in AM05."], "structure": {"cell": {"a": 4.105, "b": 14.757, "c": 5.866}, "sites": [["Ba", "4a", 0, 0.1516, 0], ["Mg", "4a", 0, 0.4164, 0.0447], ["F", "4a", 0, 0.0794, 0.5614], ["F", "4a", 0, 0.3035, 0.2333], ["F", "4a", 0, 0.3387, 0.7737], ["F", "4a", 0, 0.4713, 0.3643]], "relaxed_in": "AM05", "starting_structure": "a measured one from the Crystallography Open Database"}, "values": {"bulk_modulus_in_GPa": 58, "shear_modulus_in_GPa": 29, "Young's_modulus_in_GPa": 76}, "notes_on_the_results": {"notes": ["Elastic constants in GPa (atoms relaxed under strains of about 1%, x along a and y in the plane of a and b): C₁₁ = 133, C₁₂ = 33.9, C₁₃ = 62.7, C₂₂ = 73.3, C₂₃ = 31.1, C₃₃ = 92.9, C₄₄ = 19.9, C₅₅ = 50.4, C₆₆ = 29.3.", "A polycrystal, by Hill's mean: bulk modulus 58.3 GPa, shear modulus 29.5 GPa, Young's modulus 75.7 GPa, Poisson's ratio 0.28."]}, "run_times": {"this_calculation": ["The learned potential PET-OMat, finite-difference Hessian to precondition DFT's relaxation, 7 runs (12 atoms): 12 to 15 s each on 4 vCPUs (AMD EPYC), summing to 88 s.", "VASP, AM05 relaxation in a fixed cell for the elastic constants, 7 runs (12 atoms, 135 k-points): from 2.5 min (2 steps) to 4.3 min (3 steps) on 16 vCPUs, summing to 21 min.", "Together these used 5.8 vCPU-hours."]}}